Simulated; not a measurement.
{"formula": "CaMg14FeO16", "space_group": "P4/mmm", "property": "effective masses", "method": {"name": "r²SCAN+U without spin–orbit coupling or phonons, as the bare bands' conductivity masses, averaged over each edge's carriers at 300 K", "program": "The DFT code and BoltzTraP2 26.3.1"}, "notes": ["A carrier's mass is the harmonic mean over directions.", "The distance to the next band is the least at one k-point, among the states within 0.1 eV of the edge.", "The masses are averaged over magnetic domains.", "The moments are held in their order, which a real crystal may have lost at 300 K. Another order, even of nearly the same energy, can halve or double a heavy mass.", "Values are capped at 50 mₑ. A heavier mass is only rough, and the interpolation's noise can make it far too light.", "The calculated cell is nearly 32 copies of a smaller one. That folds the bands, so the next band can be the same one, brought from another wavevector.", "These masses can depend strongly on the U, and with the same U two codes differed by a quarter in one of our tests. Real carriers in such a crystal may hop as small polarons, which are left out.", "The remaining notes are on the crystal's structure and ground state.", "In our tests on oxides, the gap in r²SCAN with a U missed measured ones by 0.5 eV on average, and was about as often too wide as too narrow.", "r²SCAN+U can choose the wrong magnetic order, or give one to a crystal that really has none."], "caution": "Some of these results are doubtful; see the notes after them.", "structure": {"cell": {"a": 8.524, "c": 4.263}, "sites": [["Ca", "1a", 0, 0, 0], ["Mg", "2f", 0, 0.5, 0], ["Mg", "4j", 0.2535, 0.2535, 0], ["Mg", "4m", 0.2556, 0, 0.5], ["Mg", "4o", 0.248, 0.5, 0.5], ["Fe", "1c", 0.5, 0.5, 0], ["O", "1b", 0, 0, 0.5], ["O", "1d", 0.5, 0.5, 0.5], ["O", "2e", 0, 0.5, 0.5], ["O", "4k", 0.2507, 0.2507, 0.5], ["O", "4l", 0.2632, 0, 0], ["O", "4n", 0.2464, 0.5, 0]], "relaxed_in": "r²SCAN+U (U = 2.5 eV on Fe)", "starting_structure": "a calculated one from the Materials Project"}, "values": {"electron_mass_mₑ": 43, "electron_masses_by_direction_mₑ": {"in the ab plane": "over 50", "along c": 29}, "electron_density_of_states_mass_mₑ": 12, "effective_density_of_conduction_states_at_300_K_per_cm3": 9.9e+20, "distance_to_the_next_conduction_band_of_its_spin_eV": 0.0, "hole_mass_mₑ": "over 50", "hole_masses_by_direction_mₑ": {"in the ab plane": "over 50", "along c": "over 50"}, "hole_density_of_states_mass_mₑ": 23, "effective_density_of_valence_states_at_300_K_per_cm3": 2.8e+21, "distance_to_the_next_valence_band_of_its_spin_eV": 0.84}, "ground_state": {"method": "r²SCAN+U", "program": "dft", "energy_above_hull_meV_per_atom": 43, "magnetic_order": "antiferromagnetic"}, "notes_on_the_results": {"notes": ["Electrons: 58 mₑ in the ab plane and 28.7 along c, with a harmonic mean of 43.5. Their density-of-states mass, with all bands and valleys, is 11.6 mₑ. At the edge's own wavevector, the next band of its spin lies 0.05 eV higher. Among the states within 0.1 eV of the edge, that vertical distance falls to zero.", "Holes: 1700 mₑ in the ab plane and 4000 along c, with a harmonic mean of 2100. Their density-of-states mass, with all bands and valleys, is 23.3 mₑ. At the edge's own wavevector, the next band of its spin lies 0.96 eV lower. Among the states within 0.1 eV of the edge, that vertical distance falls to about 0.84 eV.", "The interpolation failed our checks on a uniform k-mesh of 90 points, so these masses are from one of 256, with any finer points near the band edges.", "The remaining notes are on the crystal's structure and ground state.", "The lowest calculated mixture of competing phases rests on the fitted energy of Fe, with which that metal's compounds are usually off by 0.1 eV for each of its atoms, and seldom by over 0.3. Alloys and other metal-rich compounds of Fe are left out in r²SCAN+U, and one of them might lower the mixture."], "on_the_method": {"known_error": "We have no test on magnets or on bands as narrow as its electrons' and holes', whose masses depend strongly on the functional and the U, and whose real carriers often hop as small polarons."}}, "run_times": {"this_property": ["r²SCAN+U single point with band energies, 16 runs (64 atoms, 72 k-points, spin-polarised): from 34 s (bands at 1 k-point) to 10 min (bands at 320 k-points) on 16 vCPUs, summing to 65 min.", "BoltzTraP2, band interpolation and Boltzmann transport (64 atoms, 8 bands, 371 irreducible k-points): 14 s on 4 vCPUs (AMD EPYC).", "BoltzTraP2, band interpolation and Boltzmann transport (64 atoms, 8 bands, 1,030 irreducible k-points): 42 s on 32 vCPUs (AMD EPYC).", "Together these used 18 vCPU-hours."]}}